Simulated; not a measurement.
{"material": "monolayer PtTe₂ on graphite", "family": "contacts to monolayer semiconductors", "design": {"channel": "1T-PtTe2", "contact": "graphite", "face": null}, "system": "monolayer PtTe₂ on graphite", "channel": "PtTe₂", "contact": "graphite", "contact_structure": "Bernal", "contact_face": "(0001)", "method": "One unstrained sheet on a slab of the contact, relaxed in r²SCAN+rVV10 by our DFT code, with 0.1 eV of Gaussian smearing, from a structure that the learned potential PET-MAD had chosen and relaxed. The free sheet's HSE06 band edges, with spin–orbit shifts from r²SCAN in VASP, are placed by the electrostatic potential at the sheet's innermost atoms. The values are the cells' weighted mean.", "check_against_measurements": {"summary": "Against published spectra of 18 monolayers on clean conductors (such as those of Bruix et al.), hole barriers were 0.20 eV off (root mean square, and 0.64 at worst), and the change from one channel to another 0.13 eV off, while three monolayer transistors' electron barriers (Xing et al. and Liu et al.) were 0.16 to 0.63 eV under the calculated ones. The change from one contact to another is much less sure: in those spectra it was 0.23 eV off, no better than predicting no change (0.20), and in devices, mostly of thicker flakes that were calculated as one sheet, it was 0.34 eV off against 0.42, a gain that rests on one laboratory's series, with only 5 of 14 large calculated changes measured at half their size or more. One more measured contact gave no result, as its relaxation didn't settle. A later comparison, with one spectrum each of MoSSe, WSSe, PtTe₂, phosphorene, arsenene and PbI₂ (such as that of Sakano et al.), was worse: their hole barriers were 0.38 eV off (0.73 for phosphorene), and a change of channel 0.41 eV, against 0.73 for predicting none. Beyond those, only the dichalcogenides of Mo and W, PtSe₂, InSe and GaSe were compared. The other properties, the metallic compounds and most of the other contacts weren't.", "properties": {"electron barrier": {"bar": "missed, with an error of 0.23 eV in a change of contact in spectra, against 0.20 for predicting no change, though it met the bar in devices and, over all the spectra, for a change of channel", "least_change_taken_as_resolved": "0.45 eV"}, "hole barrier": {"bar": "missed, with an error of 0.23 eV in a change of contact in spectra, against 0.20 for predicting no change, though it met the bar in devices and, over all the spectra, for a change of channel", "least_change_taken_as_resolved": "0.45 eV"}}, "failed": {"a barrier's change between two contacts, against spectra": "an error in a change of 0.23 eV, against a bar of 0.40 and 0.20 for predicting no change, though it beat that against devices"}}, "limits": "This is an ideal, clean and static contact to an undoped sheet, unlike a metal that is evaporated straight onto one. The free sheet's edges are moved rigidly, which leaves out the contact's screening of the gap and the mixing of their states. Barriers read from transistors can be far lower. Only pure Fe, Co and Ni have spin, and no charge density wave is looked for, though a contact's free top layer can relax into one. The sheet can shift one thin slab's work function by up to about 0.3 eV.", "definitions": "The electron barrier is the sheet's conduction edge less the Fermi level, and the hole barrier the Fermi level less its valence edge. The spacing is between the two facing planes of atoms. The work of separation parts the two without letting either relax.", "free_sheet": {"structure": "1T", "lattice_A": [3.959, 3.959], "ionisation_energy_eV": 4.578, "electron_affinity_eV": 3.926}, "values": {"electron_barrier_eV": 0.528, "hole_barrier_eV": 0.123, "work_function_of_slab_underside_eV": 4.116, "vacuum_level_change_on_adding_sheet_eV": 0.341, "rigid_work_of_separation_J_per_m2": 0.297, "spacing_between_outer_planes_A": 3.629}, "cells": [{"contact_thickness": "3 layers", "contact_strains": [-0.0213, -0.0213], "area_A2": 95.0, "weight": 1, "values": {"electron_barrier_eV": 0.528, "hole_barrier_eV": 0.123, "work_function_of_slab_underside_eV": 4.116, "vacuum_level_change_on_adding_sheet_eV": 0.341, "rigid_work_of_separation_J_per_m2": 0.297, "spacing_between_outer_planes_A": 3.629}, "largest_force_eV_per_A": 0.035, "structure_from_learned_potential": {"cell_A": [[-1.979, 10.285, 0.0], [-7.917, -6.856, 0.0], [0.0, 0.0, 27.801]], "symbols": ["Te", "Pt", "Te", "Te", "Pt", "Te", "Te", "Pt", "Te", "Te", "Pt", "Te", "Te", "Pt", "Te", "Te", "Pt", "Te", "Te", "Pt", "Te", "C", "C", "C", "C", "C", "C", "C", "C", "C", "C", "C", "C", "C", "C", "C", "C", "C", "C", "C", "C", "C", "C", "C", "C", "C", "C", "C", "C", "C", "C", "C", "C", "C", "C", "C", "C", "C", "C", "C", "C", "C", "C", "C", "C", "C", "C", "C", "C", "C", "C", "C", "C", "C", "C", "C", "C", "C", "C", "C", "C", "C", "C", "C", "C", "C", "C", "C", "C", "C", "C", "C", "C", "C", "C", "C", "C", "C", "C", "C", "C", "C", "C", "C", "C", "C", "C", "C", "C", "C", "C", "C", "C", "C", "C", "C", "C", "C", "C", "C", "C", "C", "C", "C", "C", "C", "C", "C", "C", "C", "C", "C", "C", "C", "C"], "positions_A": [[-16.893, -0.525, 20.794], [-16.897, 1.764, 19.379], [-14.914, 0.624, 17.956], [-18.88, 2.909, 20.792], [-18.878, 5.194, 19.373], [-16.901, 4.047, 17.953], [-14.918, 2.907, 20.801], [-14.918, 5.19, 19.376], [-12.937, 4.046, 17.956], [-16.898, 6.335, 20.793], [-16.895, 8.619, 19.371], [-14.916, 7.468, 17.943], [-10.956, 2.91, 20.797], [-10.958, 5.194, 19.374], [-8.98, 4.054, 17.942], [-12.938, 6.334, 20.793], [-12.94, 8.619, 19.373], [-10.957, 7.482, 17.953], [-14.918, 9.758, 20.796], [-14.917, 12.048, 19.383], [-12.941, 10.905, 17.952], [-7.393, -4.488, 14.326], [-5.103, -3.767, 14.313], [-6.874, -2.142, 14.322], [-8.644, -0.518, 14.327], [-4.58, -1.419, 14.306], [-6.351, 0.202, 14.329], [-8.122, 1.827, 14.328], [-2.289, -0.701, 14.291], [-4.061, 0.926, 14.32], [-5.83, 2.55, 14.348], [-7.602, 4.172, 14.335], [0.001, 0.022, 14.308], [-1.767, 1.647, 14.313], [-3.539, 3.27, 14.34], [-5.309, 4.896, 14.326], [-1.248, 3.992, 14.318], [-3.018, 5.616, 14.312], [-4.791, 7.241, 14.294], [-2.496, 7.962, 14.293], [-0.414, 1.347, 14.316], [-6.039, -4.79, 14.328], [-7.809, -3.166, 14.322], [-1.665, 5.317, 14.321], [-5.52, -2.442, 14.308], [-7.291, -0.82, 14.33], [-9.059, 0.805, 14.317], [-3.227, -1.722, 14.291], [-4.997, -0.098, 14.32], [-6.767, 1.527, 14.337], [-8.54, 3.149, 14.323], [-2.914, 9.285, 14.292], [-2.705, 0.624, 14.3], [-4.477, 2.249, 14.343], [-6.248, 3.873, 14.341], [-2.186, 2.969, 14.326], [-3.954, 4.594, 14.328], [-5.727, 6.219, 14.31], [-3.436, 6.939, 14.291], [-7.396, -4.511, 10.798], [-5.104, -3.789, 10.798], [-6.875, -2.165, 10.798], [-8.646, -0.541, 10.798], [-4.584, -1.444, 10.798], [-6.355, 0.18, 10.798], [-8.126, 1.804, 10.798], [-2.292, -0.722, 10.798], [-4.063, 0.902, 10.798], [-5.834, 2.526, 10.798], [-7.605, 4.15, 10.798], [0.0, 0.0, 10.798], [-1.771, 1.624, 10.798], [-3.542, 3.248, 10.798], [-5.313, 4.872, 10.798], [-1.25, 3.97, 10.798], [-3.021, 5.593, 10.798], [-4.792, 7.217, 10.798], [-2.5, 7.939, 10.798], [-0.833, 2.646, 10.798], [-6.459, -3.488, 10.798], [-8.23, -1.864, 10.798], [-2.084, 6.616, 10.798], [-5.938, -1.143, 10.798], [-7.709, 0.481, 10.798], [-9.48, 2.105, 10.798], [-3.646, -0.421, 10.798], [-5.417, 1.203, 10.798], [-7.188, 2.827, 10.798], [-6.98, -5.834, 10.798], [-1.354, 0.301, 10.798], [-3.125, 1.925, 10.798], [-4.896, 3.548, 10.798], [-6.667, 5.172, 10.798], [-2.604, 4.27, 10.798], [-4.375, 5.894, 10.798], [-4.167, -2.767, 10.798], [-3.854, 8.24, 10.798], [-7.396, -4.511, 7.0], [-5.104, -3.789, 7.0], [-6.875, -2.165, 7.0], [-8.646, -0.541, 7.0], [-4.584, -1.444, 7.0], [-6.355, 0.18, 7.0], [-8.126, 1.804, 7.0], [-2.292, -0.722, 7.0], [-4.063, 0.902, 7.0], [-5.834, 2.526, 7.0], [-7.605, 4.15, 7.0], [0.0, 0.0, 7.0], [-1.771, 1.624, 7.0], [-3.542, 3.248, 7.0], [-5.313, 4.872, 7.0], [-1.25, 3.97, 7.0], [-3.021, 5.593, 7.0], [-4.792, 7.217, 7.0], [-2.5, 7.939, 7.0], [-0.417, 1.323, 7.0], [-6.042, -4.812, 7.0], [-7.813, -3.188, 7.0], [-1.667, 5.293, 7.0], [-5.521, -2.466, 7.0], [-7.292, -0.842, 7.0], [-9.063, 0.782, 7.0], [-3.229, -1.744, 7.0], [-5.0, -0.12, 7.0], [-6.771, 1.504, 7.0], [-8.542, 3.128, 7.0], [-2.917, 9.262, 7.0], [-2.708, 0.601, 7.0], [-4.48, 2.225, 7.0], [-6.25, 3.849, 7.0], [-2.188, 2.947, 7.0], [-3.959, 4.571, 7.0], [-5.73, 6.195, 7.0], [-3.438, 6.917, 7.0]]}, "structure_after_dft": {"cell_A": [[-1.979, 10.285, 0.0], [-7.917, -6.856, 0.0], [0.0, 0.0, 27.801]], "symbols": ["Te", "Pt", "Te", "Te", "Pt", "Te", "Te", "Pt", "Te", "Te", "Pt", "Te", "Te", "Pt", "Te", "Te", "Pt", "Te", "Te", "Pt", "Te", "C", "C", "C", "C", "C", "C", "C", "C", "C", "C", "C", "C", "C", "C", "C", "C", "C", "C", "C", "C", "C", "C", "C", "C", "C", "C", "C", "C", "C", "C", "C", "C", "C", "C", "C", "C", "C", "C", "C", "C", "C", "C", "C", "C", "C", "C", "C", "C", "C", "C", "C", "C", "C", "C", "C", "C", "C", "C", "C", "C", "C", "C", "C", "C", "C", "C", "C", "C", "C", "C", "C", "C", "C", "C", "C", "C", "C", "C", "C", "C", "C", "C", "C", "C", "C", "C", "C", "C", "C", "C", "C", "C", "C", "C", "C", "C", "C", "C", "C", "C", "C", "C", "C", "C", "C", "C", "C", "C", "C", "C", "C", "C", "C", "C"], "positions_A": [[-16.903, -0.532, 20.519], [-16.904, 1.754, 19.116], [-14.923, 0.612, 17.71], [-18.883, 2.898, 20.52], [-18.884, 5.184, 19.116], [-16.907, 4.04, 17.71], [-14.926, 2.896, 20.522], [-14.926, 5.182, 19.118], [-12.947, 4.04, 17.713], [-16.906, 6.326, 20.52], [-16.903, 8.61, 19.115], [-14.921, 7.465, 17.713], [-10.966, 2.898, 20.522], [-10.966, 5.182, 19.117], [-8.987, 4.042, 17.709], [-12.946, 6.324, 20.522], [-12.945, 8.61, 19.119], [-10.966, 7.469, 17.712], [-14.926, 9.753, 20.522], [-14.926, 12.039, 19.119], [-12.948, 10.897, 17.713], [-7.392, -4.486, 14.088], [-5.1, -3.765, 14.077], [-6.87, -2.141, 14.08], [-8.641, -0.517, 14.088], [-4.579, -1.419, 14.086], [-6.349, 0.205, 14.079], [-8.12, 1.829, 14.083], [-2.287, -0.697, 14.088], [-4.058, 0.927, 14.083], [-5.829, 2.551, 14.086], [-7.6, 4.174, 14.08], [0.005, 0.024, 14.084], [-1.766, 1.648, 14.085], [-3.537, 3.272, 14.089], [-5.308, 4.896, 14.08], [-1.245, 3.994, 14.073], [-3.016, 5.618, 14.08], [-4.787, 7.242, 14.088], [-2.495, 7.963, 14.079], [-0.412, 1.347, 14.09], [-6.037, -4.787, 14.084], [-7.808, -3.163, 14.079], [-1.662, 5.317, 14.079], [-5.516, -2.442, 14.077], [-7.287, -0.818, 14.084], [-9.058, 0.806, 14.087], [-3.224, -1.72, 14.094], [-4.995, -0.096, 14.083], [-6.766, 1.528, 14.08], [-8.537, 3.152, 14.081], [-2.912, 9.287, 14.085], [-2.704, 0.626, 14.081], [-4.474, 2.25, 14.091], [-6.246, 3.874, 14.081], [-2.183, 2.972, 14.083], [-3.954, 4.596, 14.084], [-5.725, 6.219, 14.082], [-3.433, 6.941, 14.079], [-7.396, -4.511, 10.75], [-5.104, -3.789, 10.75], [-6.875, -2.165, 10.75], [-8.646, -0.541, 10.75], [-4.584, -1.444, 10.75], [-6.355, 0.18, 10.75], [-8.126, 1.804, 10.75], [-2.292, -0.722, 10.75], [-4.063, 0.902, 10.75], [-5.834, 2.526, 10.75], [-7.605, 4.15, 10.75], [0.0, 0.0, 10.75], [-1.771, 1.624, 10.75], [-3.542, 3.248, 10.75], [-5.313, 4.872, 10.75], [-1.25, 3.97, 10.75], [-3.021, 5.593, 10.75], [-4.792, 7.217, 10.75], [-2.5, 7.939, 10.75], [-0.833, 2.646, 10.75], [-6.459, -3.488, 10.75], [-8.23, -1.864, 10.75], [-2.084, 6.616, 10.75], [-5.938, -1.143, 10.75], [-7.709, 0.481, 10.75], [-9.48, 2.105, 10.75], [-3.646, -0.421, 10.75], [-5.417, 1.203, 10.75], [-7.188, 2.827, 10.75], [-6.98, -5.834, 10.75], [-1.354, 0.301, 10.75], [-3.125, 1.925, 10.75], [-4.896, 3.548, 10.75], [-6.667, 5.172, 10.75], [-2.604, 4.27, 10.75], [-4.375, 5.894, 10.75], [-4.167, -2.767, 10.75], [-3.854, 8.24, 10.75], [-7.396, -4.511, 7.412], [-5.104, -3.789, 7.412], [-6.875, -2.165, 7.412], [-8.646, -0.541, 7.412], [-4.584, -1.444, 7.412], [-6.355, 0.18, 7.412], [-8.126, 1.804, 7.412], [-2.292, -0.722, 7.412], [-4.063, 0.902, 7.412], [-5.834, 2.526, 7.412], [-7.605, 4.15, 7.412], [0.0, 0.0, 7.412], [-1.771, 1.624, 7.412], [-3.542, 3.248, 7.412], [-5.313, 4.872, 7.412], [-1.25, 3.97, 7.412], [-3.021, 5.593, 7.412], [-4.792, 7.217, 7.412], [-2.5, 7.939, 7.412], [-0.417, 1.323, 7.412], [-6.042, -4.812, 7.412], [-7.813, -3.188, 7.412], [-1.667, 5.293, 7.412], [-5.521, -2.466, 7.412], [-7.292, -0.842, 7.412], [-9.063, 0.782, 7.412], [-3.229, -1.744, 7.412], [-5.0, -0.12, 7.412], [-6.771, 1.504, 7.412], [-8.542, 3.128, 7.412], [-2.917, 9.262, 7.412], [-2.708, 0.601, 7.412], [-4.48, 2.225, 7.412], [-6.25, 3.849, 7.412], [-2.188, 2.947, 7.412], [-3.959, 4.571, 7.412], [-5.73, 6.195, 7.412], [-3.438, 6.917, 7.412]]}}], "run_times": ["starting structure from the learned potential PET-MAD (135 atoms): 117 s on 16 vCPUs (AMD EPYC).", "r²SCAN+rVV10 relaxation in our DFT code (135 atoms): 540 s on 60 vCPUs (Intel Xeon).", "r²SCAN+rVV10 single point in our DFT code (135 atoms): 139 s on 60 vCPUs (Intel Xeon).", "r²SCAN+rVV10 single points on the whole and its two parts in our DFT code (135 atoms): 127 s on 60 vCPUs (Intel Xeon)."]}